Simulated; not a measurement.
{"compound": "Ru(C5F5)(C5H5)", "formula": "C10H5F5Ru", "g_per_mol": 321.2, "ligands_with_charges_guessed_from_their_bond_lengths": {"C5F5": "Fc1c(F)c(F)[c-](F)c1F, bound by 5 C in the start", "C5H5": "c1cc[cH-]c1, bound by 5 C in the start"}, "crystal": "This packing is hypothetical. The start is the measured structure of Fe(C5F5)(C5H5) (at 100 K, Sünkel et al., 2015, doi:10.1021/ja511588p; COD 4123184), with its Fe replaced by Ru. A real crystal of the compound, if there is one, may pack or join in another way, which would probably make it less volatile. As it's used here, it's in P2_1/m and is made of molecules, with 2 C10H5F5Ru in a primitive cell.", "method": "Plane-wave PAW DFT in VASP 6.6.1, at 520 eV, without spin–orbit coupling. rev-vdW-DF2 relaxed the crystal, with its cell and in its starting symmetry unless a mode at Γ proved clearly unstable, and the free molecule. r²SCAN-D4, r²SCAN+rVV10 and, in all but the dearest crystals, PBE0-D4 are single points on those structures. The compound is taken to stay this crystal and to evaporate whole: melting, other crystal forms, the loss of a ligand and decomposition weren't calculated, so a value doesn't show that it can be sublimed. Each molecule is in a cube that keeps it over 9 Å from its images, with a dipole correction. The crystal's k-mesh is 3×3×2 for its energies, in a primitive cell of 6.9×6.9×10.5 Å. PBE0's exact exchange is cut off at 7 Å in both phases. No larger or smaller molecule was tried in the vapour. Every method shares rev-vdW-DF2's harmonic vibrations. The crystal has no thermal expansion or disorder, which overstates the entropy of sublimation and the pressure. The gas is ideal, with one conformer and any mirror image. Above its melting point the real pressure is the liquid's, which is lower. The vibrations come from finite differences, of 0.015 Å in the gas and 0.015 Å in the crystal, in a cell of 168 atoms at one k-point, with Phonopy and no dipole–dipole correction. Imaginary modes count as real, and none as under 8 cm⁻¹. By our own approximation, each group that can turn has a weak further spring, so that its entropy tends to a free rotor's and doesn't grow without limit.", "known_errors": ["In a check against measurements, rev-vdW-DF2 met our marks for enthalpies and temperatures, but missed our mark for changes between like compounds. They're mostly halides, carbonyls, cyclopentadienyls and β-diketonates, with no amide or alkoxide. Some vibrations, single points and gases' shapes were redone after its first scores.", "On 69 measured crystals the enthalpy's mean error was 13% in rev-vdW-DF2, 13% in r²SCAN-D4, 19% in r²SCAN+rVV10 and 11% in PBE0-D4, with biases of +8%, +3%, +17% and +3%. Part of that is the measurements', as two of one compound differ by 13% on average, in the 39 that have several. In rev-vdW-DF2 the change between 92 like pairs was off by 14 kJ/mol (81% of its mean size), with the right sign in 40 of the 53 changes of 10 kJ/mol or more.", "On 29, the kelvins at which a measured pressure is reached were off by 8%, 12%, 8% and 12%, in that order of methods, and the pressures by a mean 1.0, 1.6, 1.0 and 1.7 powers of ten. For the 16 metal-organics, hypothetical packings included, log10 of the calculated pressure over the measured one averaged +1.2, +1.9, +0.1 and +2.4, and 9 M(acac)3's entropies of sublimation were 12 to 20% too high, which r²SCAN+rVV10's high enthalpies offset.", "Hypothetical packings were off by 24% in 25 enthalpies and 15% in 6 temperatures, in rev-vdW-DF2. The worst temperature, ZrBr4's, was off by -44%.", "A second DFT program, our DFT code, repeated 44 early crystals' static energies on the same structures. It differed by a mean 1.5% in r²SCAN+rVV10, but was always lower in rev-vdW-DF2: by 4 to 7% for compounds with carbon, and by up to 18% for halides.", "In small crystals, 680 eV (six tested) or finer grids (five) moved the static energies by 0.6% at most. Another 3 Å on the least vacuum and the mesh's least repeat (eleven) moved them by up to 0.3%, or 2% in SbI3. A larger cell for the vibrations moved six crystals' entropies by up to 1.6%, and their lowest optical modes by up to 7%, but in 39 whose first cell had forces of over 0.04 eV/Å it moved the entropy by up to 6%, and in 17 of those a low mode by 10 to 58%. ", "For a random 30 early molecules of over 35 atoms, a longer search of the gas's shapes, from another seed, gained at most 0.6 kJ/mol (0.3% of the static energy). "], "spin": {"net_unpaired_electrons": "0", "about": "No other spin of the crystal's own molecule was calculated."}, "sublimation": [{"change": "Ru(C5F5)(C5H5), crystal → Ru(C5F5)(C5H5), gas", "static_energy_kJ_per_mol": {"rev-vdW-DF2": 84.1, "r²SCAN-D4": 78.7, "r²SCAN+rVV10": 95.9, "PBE0-D4": 71.7, "range": "24.2 kJ/mol, 29% of their mean size"}, "enthalpy_at_298_K_kJ_per_mol": {"rev-vdW-DF2": 78.4, "r²SCAN-D4": 73.1, "r²SCAN+rVV10": 90.3, "PBE0-D4": 66.1, "range": "24.2 kJ/mol, 31% of their mean size"}, "entropy_at_298_K_and_1_bar_J_per_mol_K": 185, "zero_point_change_kJ_per_mol": -2.6}], "vapour_pressure_over_the_crystal": {"°C": [0, 25, 50, 100], "log10_Pa": {"r²SCAN-D4": [0.7, 1.9, 2.8, 4.4], "r²SCAN+rVV10": [-2.6, -1.2, 0.1], "PBE0-D4": [3.1, 4.0, 5.4]}, "K_at_which_it_is_133_Pa_(1_Torr)": {"rev-vdW-DF2": 327, "r²SCAN-D4": 305, "r²SCAN+rVV10": 377, "PBE0-D4": 276, "range": "101 K, 31% of their mean size"}}, "parts_of_the_first_static_energy_kJ_per_mol": {"parting_the_rigid_molecules_in_rev-vdW-DF2": 84.6, "their_relaxing_in_the_gas_in_rev-vdW-DF2": -0.5, "the_D4_term_of_r²SCAN-D4": 45.2, "the_D4_term_of_PBE0-D4": 76.2}, "in_rev-vdW-DF2": {"mean_bonds_Å": {"relaxed_crystal": {"Ru–C": 2.175}, "gas": {"Ru–C": 2.176}}, "crystal": {"density_g_per_cm3": 2.275, "short_contacts_between_molecules_Å": {"C···C": 3.29, "F···H": 2.52, "F···C": 3.11, "Ru···F": 3.93}, "lowest_optical_modes_at_Γ_cm-1": "19 29 33 46 54 61 62 66 73 80 97 109", "space_group": "P2_1/m", "hall_symbol": "-P 2yb", "cell_Å_and_degrees": [6.898, 10.536, 6.944, 90.0, 111.666, 90.0], "fractional_sites": "Ru 0.0067 0.2500 0.7273; F 0.8788 0.2500 0.1265; F 0.7785 0.0181 0.8516; F 0.6080 0.1079 0.4061; C 0.3435 0.2500 0.9167; C 0.2954 0.1399 0.7858; C 0.2173 0.1819 0.5744; C 0.8235 0.2500 0.9179; C 0.7745 0.1398 0.7871; C 0.6948 0.1820 0.5758; H 0.4046 0.2500 0.0853; H 0.3128 0.0417 0.8376; H 0.1661 0.1215 0.4376"}, "gas": {"Ru(C5F5)(C5H5)": {"search": "The learned potential OrbMol-v2 relaxed 16 shaken starts, with any groups turned, and no other isomer tried. DFT relaxed the shape that it has in the crystal's start, and the potential's lowest. The first ended lower, by 1.5 kJ/mol. One ring was then turned halfway to its next atom and it was relaxed again, which gained under 0.3 kJ/mol, if anything.", "ligand_atoms_at_bonding_distance": "Ru has 10 C", "dipole_D": 2.52, "symmetry_within_0.3_Å": {"symmetry_number": 5}, "lowest_modes_cm-1": "19 88 88 168 168 172 212 212 227 227 320 320", "structure_Å": "Ru 0.512 -0.002 0.041; F -1.342 -2.511 -0.613; F -1.170 -0.293 -2.651; F -1.556 -1.251 2.120; F -1.278 2.337 -1.178; F -1.517 1.745 1.771; C 2.367 -1.205 -0.050; C 2.448 -0.151 -1.019; C 2.265 -0.606 1.248; C 2.397 1.099 -0.319; C 2.284 0.817 1.082; C -1.224 -1.194 -0.339; C -1.142 -0.138 -1.310; C -1.326 -0.594 0.963; C -1.194 1.116 -0.608; C -1.307 0.834 0.797; H 2.372 -2.270 -0.264; H 2.526 -0.278 -2.095; H 2.179 -1.138 2.192; H 2.429 2.086 -0.772; H 2.215 1.554 1.878"}}}, "run_times": ["r²SCAN single point on a molecule, to choose its spin, in VASP (21 atoms): 61 s on 16 vCPUs (AMD EPYC).", "rev-vdW-DF2 relaxation of a crystal and its cell in VASP (42 atoms): 694 s on 16 vCPUs (AMD EPYC).", "rev-vdW-DF2 force constants of a crystal by finite differences in VASP, 2 runs (168 atoms): 4,292 to 4,830 s each on 16 vCPUs (AMD EPYC).", "phonons and free energies from the force constants, in Phonopy (42 atoms): 3 s on 4 vCPUs (AMD EPYC).", "single points on a crystal, up to r²SCAN+rVV10, in VASP (42 atoms): 198 s on 16 vCPUs (AMD EPYC).", "single points on a crystal, up to PBE0, in VASP (42 atoms): 3,483 s on 16 vCPUs (AMD EPYC).", "rev-vdW-DF2 single point on a molecule in its crystal's shape, in VASP (21 atoms): 121 s on 16 vCPUs (AMD EPYC).", "a search of a molecule's shapes, with the learned potential OrbMol-v2 (21 atoms): 43 s on 8 vCPUs (Intel Xeon).", "rev-vdW-DF2 relaxation of a molecule in VASP, 3 runs (21 atoms): 211 to 492 s each on 16 vCPUs (AMD EPYC, Intel Xeon).", "rev-vdW-DF2 force constants of a molecule by finite differences in VASP (21 atoms): 971 s on 16 vCPUs (AMD EPYC).", "single points on a molecule, up to r²SCAN+rVV10, in VASP (21 atoms): 205 s on 16 vCPUs (Intel Xeon).", "single points on a molecule, up to PBE0, in VASP (21 atoms): 199 s on 16 vCPUs (Intel Xeon)."]}